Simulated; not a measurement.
{"formula": "Tl2Cu3RhF12", "space_group": "C2/m", "property": "band gap", "method": {"name": "HSE06, without phonons or spin–orbit coupling", "program": "dft", "known_error": "In our tests on 44 magnetic insulators of 3d metals, HSE06 missed the measured gap, mostly an edge of absorption, by 0.7 eV on average, and was usually too wide."}, "notes": ["Spin–orbit coupling, which is left out, may narrow this gap.", "In our tests on 202 insulators with thallium, it took 0.15 eV off the gap in the median, and up to 1.0.", "HSE06 with spin–orbit coupling isn't set up here for magnets.", "Coordinates of k are in the reciprocal axes of the conventional cell.", "The remaining notes are on the crystal's structure and ground state.", "Without a U, r²SCAN can turn an insulating oxide or halide with moments into a metal.", "The magnetic orders were compared without spin–orbit coupling, which is strong on Rh, and can change which is lowest.", "r²SCAN can give a metal moments that are too large, or that the real one lacks, and can choose the wrong order."], "caution": "The crystal's structure or ground state is in some doubt; see the notes after the results.", "values": {"band_gap_eV": 1.57, "gap_type": "direct", "valence_top_at": "zone-boundary point k = (0, 0, 0.5)", "conduction_bottom_at": "zone-boundary point k = (0, 0, 0.5)", "least_direct_gap_eV": 1.57, "band_gap_with_spin_orbit_eV": null}, "structure": {"cell": {"a": 12.137, "b": 7.036, "c": 7.65, "beta": 122.85}, "sites": [["Tl", "4i", 0.3657, 0, 0.6757], ["Cu", "2a", 0, 0, 0], ["Cu", "4e", 0.25, 0.25, 0], ["Rh", "2c", 0, 0, 0.5], ["F", "4i", 0.0877, 0, 0.3476], ["F", "4i", 0.3209, 0, 0.0564], ["F", "8j", 0.1217, 0.1965, 0.6711], ["F", "8j", 0.1236, 0.1957, 0.0654]], "relaxed_in": "r²SCAN", "starting_structure": "a calculated one from the Alexandria database"}, "ground_state": {"method": "r²SCAN", "program": "dft", "energy_above_hull_meV_per_atom": 20, "band_gap_eV": 0.0, "band_gap_with_spin_orbit_eV": 0.0, "magnetic_order": "ferrimagnetic", "kind_of_order_is_decided_in_this_method": false}, "notes_on_the_results": {"notes": ["Both edges belong to the minority spin.", "The structure was relaxed as a metal's, since r²SCAN leaves it no gap.", "The remaining notes are on the crystal's structure and ground state.", "The crystal's relaxation began in space group R-3m with 18 atoms in the primitive cell, and didn't keep that symmetry.", "The magnetic order is undecided, since the lowest states are too close to rank with confidence.", "The ground state's Fermi level lies about 0.2 eV below a gap of about 0.5 eV, with 1 hole between them for every 18 atoms.", "Spin–orbit coupling takes the ground state's density of states at the Fermi level from 0.19 to 0.15 per eV per atom."]}, "run_times": {"this_property": ["HSE06 single point with band energies (18 atoms, 60 k-points, bands at 8 k-points, spin-polarised): 3.6 min on 16 vCPUs (Intel Xeon)."]}}